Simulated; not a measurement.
{"property": "capture of carriers at a defect's level", "host": "4H-SiC", "formula": "SiC", "space_group": "P6_3mc", "defect": "C on a site of Si next to Sc on a site of Si", "symbol": "C_Si–Sc_Si", "level": "(0/-1)", "lies_on": "the hexagonal site of Si and the quasi-cubic site of Si", "series": ["Capture at the levels of C_Si–Sc_Si in 4H-SiC", "Capture at the (0/-1) level of C_Si in 4H-SiC, alone and with a neighbouring defect", "Capture at the (0/-1) level of Sc_Si in 4H-SiC, alone and with a neighbouring defect"], "method": "Every value is calculated by DFT, and not measured, in our plane-wave PAW DFT code. Each is under its method's name: the screened hybrid HSE06; DD-r²SCAN, which is r²SCAN with a share of 1/ε∞ = 0.151 of unscreened exact exchange; the middle-range hybrid HISS; or plain r²SCAN, whose gap is too narrow. The cell has 160 sites, on r²SCAN's lattice, with a shifted 2×2×2 k-mesh and smooth cutoffs centred on 390 eV (HSE06, DD-r²SCAN, HISS and r²SCAN). Each charge's start came from a search of many sites, shapes and spins in r²SCAN and HSE06, on an earlier build. HSE06 relaxed those starts. To find two states that a downhill path joins, one charge's structure is then given the other charge and relaxed. Each method relaxed both states at those spins, and followed each along the line through the minima, with closed shells kept unpolarised. Lower electronic states were searched for at both minima's structures, and not at the other points. The points take a looser SCF tolerance than the default, which moved a test's energy by under 0.2 meV. Where the carrier leaves its orbital on the defect, the difference of the two curves is extended as a straight line. Levels have Kumagai and Oba's correction (Phys. Rev. B 89, 195205), and count from that method's own band edges. The ions beyond the cell are added, as a second vibration that a point charge displaces, to the relaxation energies, Huang–Rhys factors, light, barriers and cross-sections. Cross-sections follow Alkauskas, Yan and Van de Walle (Phys. Rev. B 90, 075202), on each method's anharmonic curves. All take HSE06's electron–phonon coupling with the bands within 26 meV of the edge, uncorrected for the cell's charge, and a point charge's Sommerfeld factor at HSE06's harmonic mean mass. That analysis is by our own code. There is no spin–orbit coupling, dispersion term, vibrational entropy or narrowing of the gap by vibrations.", "lab_check": {"result": "This kind missed most of the marks that were set before it was compared with measurements. Only its levels passed. The figures are HSE06's, mostly for Si, Ge and GaN, and no gate oxide or silicon nitride was checked.", "levels": "Passed in HSE06 and DD-r²SCAN, and missed in the other two. 55 of 57 were found, and missed by 0.13 eV on average (10% of the gap), and by up to 0.67. DD-r²SCAN's missed by 0.13, HISS's by 0.18 and r²SCAN's by 0.28. Differences within a host missed by 0.14 eV, which is 90% of their mean size, though those over 0.2 eV had the right sign in 93% of pairs. The only three in oxides (Ga₂O₃ and ZnO) were all about 0.4 eV too shallow (34 to 71% of their depth). HSE06's gaps of GaN and AlN are 8% too narrow, and the other hybrids' 5 to 16% too wide. Oxides' gaps may be further off.", "relaxation_energies": "Missed. 20 were too large by 0.17 eV on average (53% of the measured mean), as an offset and not a factor, and the other hybrids' were larger still. In GaN about 0.07 eV of that comes from how the measured ones are defined. Changes within a host were good to 28%, and those over 0.1 eV had the right sign in 96% of pairs. Ten phonon energies were 37% too low, largely as they leave out the ions beyond the cell.", "light": "Missed. All 16 energies were too low, by 0.45 eV on average (17%; DD-r²SCAN's missed by 12% and HISS's by 11%) and by up to 1.3 in ZnO, though changes over 0.2 eV within a host all had the right sign. Ten widths in GaN were within 11% on average, but their order was unreliable.", "cross_sections": "Missed badly. 30 of 44 got a value. The 16 that release under three times their relaxation energy were off by a median factor of 10, and by up to 10⁵. The other 14 were off by a median factor of about 6,000, and by up to 10¹⁰ or more, nearly all too low, as were all 7 at attractive centres.", "barriers": "Missed. The cross-sections' own had a value for only 11, which missed by 0.02 eV on average, or as much as their size. Of the 16 classical barriers on the curves, 8 were under 0.1 eV, and the rest were 0.12 to 2.3 eV. So a high barrier or a small cross-section here doesn't show that the real capture is slow."}, "known_error": "A random sample, of 69 levels of 25 defects, was repeated in HSE06 in a cell about twice as large, at one k-point. In gaps over 2 eV the levels moved by 0.3% of the gap on average, the relaxation energies by 1.5% of their mean and the barriers by 5% of theirs. In narrower gaps those were 1.3%, 7% and 27%, the last mostly in a few cases. Cross-sections typically moved under twofold, but at worst by over 10⁵ (in Ge). By the later, fuller set of those repeats, about one in nine distances between the minima, and one in seven Huang–Rhys factors, moved by 10% or more. Searching 26 crossings in all coordinates changed their barriers by about 20% of their mean, and lowered 5 by over 0.1 eV. In a small cell, VASP's HSE06 repeated 172 sums of the two relaxation energies to 0.3% of their mean in the wider gaps, and to 0.5% in the narrower. In one more it ended in another electronic state, and was 55% higher. A barrier that rests on an extended curve is rough. Searching 61 defects again, with three times the random moves, found a lower state at 7 of their 183 stable charges (4%).", "definitions": "Q is the mass-weighted distance along the straight line from the higher charge's minimum (x = 0) to the lower's (x = 1). A charge's relaxation energy is its energy at the other's structure above its own minimum. Its phonon energy is from the cell's curvature along Q about that minimum, and its Huang–Rhys factor counts the phonons in its relaxation. A barrier on the curves is the least classical energy at which the two states meet, with the carrier at its band's edge. Tunnelling or a crossing off the line can make a real activation energy far lower, and a repulsive centre's field adds to it. Marcus's is (released − λ)²/4λ, for the mean relaxation energy λ, where the two are within twofold. A capture is inverted if it releases more than the final charge's relaxation energy. Light's energies are vertical ones, between the level and that band's edge. They're given where they lie in the gap and both charges keep the carrier on the defect, and don't show that it glows. A width is at half height, for a Gaussian. It takes one vibration along the line for all those in the cell, and so is narrower than they would give wherever soft and stiff ones both take part. A cross-section is for direct capture by many phonons alone, into one final structure, and is the coefficient over √(3kT/m), with the density-of-states mass. It leaves out capture through excited or hydrogen-like states, other vibrations, Auger capture and light, so a real one can be far larger. The carrier is taken to be in its band, though many oxides trap holes by themselves. A host's atom between the sites, with an empty site beside it, has sometimes just swung aside by about 1 Å, with its bonds whole. A small v is a vacancy.", "notes_with_values_in_HSE06_unless_they_name_another_method": ["Some of these results are doubtful; see the notes after them."], "band_gap_eV": {"HSE06": 3.14, "DD-r²SCAN": 3.5, "HISS": 3.68, "r²SCAN": 2.61}, "level_above_valence_band_eV": {"HSE06": 1.17, "DD-r²SCAN": 1.44, "HISS": 1.57, "r²SCAN": 0.93}, "distance_between_the_minima_u½Å": {"HSE06": 3.11, "DD-r²SCAN": 3.03, "HISS": 3.17, "r²SCAN": 2.95}, "longest_move_of_an_atom_Å": {"HSE06": 0.52, "DD-r²SCAN": 0.51, "HISS": 0.53, "r²SCAN": 0.5}, "part_of_each_relaxation_energy_from_ions_beyond_the_cell_eV": 0.09, "states": [{"charge": 0, "net_spin_μB": 1, "structure_in_HSE06": "One C lies 0.61 Å from a 4-fold site of Si, with 3 C at 1.41 to 1.55 Å. One Sc lies on a 4-fold site of Si, with 4 C at 2.10 to 2.22 Å. Those two atoms are 3.12 Å apart.", "relaxation_energy_eV": {"HSE06": 0.73, "DD-r²SCAN": 0.84, "HISS": 0.93, "r²SCAN": 0.69}, "phonon_energy_meV": {"HSE06": 49, "DD-r²SCAN": 51, "HISS": 53, "r²SCAN": 48}, "Huang_Rhys_factor": {"HSE06": 14.0, "DD-r²SCAN": 16.0, "HISS": 17.0, "r²SCAN": 13.0}}, {"charge": -1, "net_spin_μB": 0, "structure_in_HSE06": "One C lies on a 4-fold site of Si, with 4 C at 1.59 to 1.74 Å. One Sc lies on a 4-fold site of Si, with 5 C at 2.10 to 2.93 Å. Those two atoms are 3.02 Å apart.", "relaxation_energy_eV": {"HSE06": 0.77, "DD-r²SCAN": 0.7, "HISS": 0.82, "r²SCAN": 0.6}, "phonon_energy_meV": {"HSE06": 60, "DD-r²SCAN": 55, "HISS": 63, "r²SCAN": 50}, "Huang_Rhys_factor": {"HSE06": 12.0, "DD-r²SCAN": 12.0, "HISS": 12.0, "r²SCAN": 11.0}}], "electron_capture": {"reaction": "C_Si–Sc_Si(0) + e⁻ → C_Si–Sc_Si(-1)", "centre": "neutral", "energy_released_eV": {"HSE06": 1.97, "DD-r²SCAN": 2.06, "HISS": 2.11, "r²SCAN": 1.68}, "barrier_on_the_curves_eV": {"HSE06": "over 2.5", "DD-r²SCAN": "over 2.5", "HISS": "over 2.5"}, "Marcus's_barrier_eV": {"HSE06": 0.5, "DD-r²SCAN": 0.54, "HISS": 0.43, "r²SCAN": 0.42}, "emitted_light_eV": {"HSE06": 1.21, "DD-r²SCAN": 1.36, "HISS": 1.28, "r²SCAN": 1.08}, "its_width_at_0_K_eV": {"HSE06": 0.31, "DD-r²SCAN": 0.31, "HISS": 0.31, "r²SCAN": 0.31}, "absorbed_light_that_frees_the_carrier_eV": {"HSE06": 2.71, "DD-r²SCAN": 2.9, "HISS": 3.03, "r²SCAN": 2.37}, "direct_multiphonon_cross_section_at_300_K_cm²": {"HSE06": 2.4e-22, "DD-r²SCAN": 1e-23, "HISS": 4.9e-23, "r²SCAN": 3.5e-21}, "its_range_among_the_hybrids_in_decades": 1.4, "in_HSE06": {"coupling_eV_per_u½Å": 0.022, "coupling_taken_at": "C_Si–Sc_Si(-1)", "Sommerfeld_factor_at_300_K": 1.0, "coefficient_at_300_K_cm³_per_s": 4.7e-15, "cross_section_cm²": {"150 K": 2.4e-22, "450 K": 3.7e-22}, "its_activation_energy_near_300_K_eV": 0.01}}, "hole_capture": {"reaction": "C_Si–Sc_Si(-1) + h⁺ → C_Si–Sc_Si(0)", "centre": "attractive", "energy_released_eV": {"HSE06": 1.17, "DD-r²SCAN": 1.44, "HISS": 1.57, "r²SCAN": 0.93}, "barrier_on_the_curves_eV": {"DD-r²SCAN": "not found, as the level stops moving", "HISS": "not found, as the level stops moving"}, "Marcus's_barrier_eV": {"HSE06": 0.06, "DD-r²SCAN": 0.15, "HISS": 0.14, "r²SCAN": 0.03}, "emitted_light_eV": {"HSE06": 0.43, "DD-r²SCAN": 0.6, "HISS": 0.65, "r²SCAN": 0.23}, "its_width_at_0_K_eV": {"HSE06": 0.26, "DD-r²SCAN": 0.26, "HISS": 0.26}, "absorbed_light_that_frees_the_carrier_eV": {"HSE06": 1.93, "DD-r²SCAN": 2.14, "HISS": 2.4, "r²SCAN": 1.52}, "doubts_on_the_cross_section": "With the coupling at C_Si–Sc_Si(-1) instead, HSE06 gives 4.4e-17 cm². An attractive centre often captures much faster through its hydrogen-like states. A value over 2.6e-14 cm² passes what s-wave scattering allows at 300 K, so it only shows that the capture is very fast.", "direct_multiphonon_cross_section_at_300_K_cm²": {"HSE06": 8.2e-15, "r²SCAN": 8.1e-14}, "in_HSE06": {"coupling_eV_per_u½Å": 0.033, "coupling_taken_at": "C_Si–Sc_Si(0)", "Sommerfeld_factor_at_300_K": 13.0, "coefficient_at_300_K_cm³_per_s": 7.5e-08, "cross_section_cm²": {"150 K": 1.6e-14, "450 K": 6.2e-15}, "its_activation_energy_near_300_K_eV": -0.02}}, "agreement_between_methods": {"the_level_lies": {"in the gap's lower half": "HSE06, DD-r²SCAN, HISS and r²SCAN"}, "the_lower_barrier_on_the_curves_is": {"the hole's": "HSE06 and r²SCAN"}, "the_electron's_capture_is": {"inverted": "HSE06, DD-r²SCAN, HISS and r²SCAN"}, "the_hole's_capture_is": {"inverted": "HSE06, DD-r²SCAN, HISS and r²SCAN"}, "range_of_λ_among_the_hybrids_as_percent_of_its_mean": 16}, "atoms_in_HSE06": {"orbital_that_takes_the_carrier": "By Löwdin's projections at x = 0.4 and one k-point, which can make like atoms differ, it has 42% on C8 (mostly p) and 18% on C2 (mostly p), and 8% on the half of the atoms that is furthest from the defect.", "bonds_and_near_distances_that_change_most_Å_from_0_to_-1": ["C8–C1 2.736 → 1.737", "C2–C1 1.410 → 1.594", "C3–C1 1.550 → 1.653", "C4–C1 1.551 → 1.653", "C1–Sc1 3.120 → 3.019", "C8–Si1 1.867 → 1.962"], "columns": "atom | place at x = 0, in Å from the defect's middle | move to x = 1, in Å | moments at x = 0 and 1, in μB | Bader charges likewise", "nearest_atoms": ["C1 | 0.96 0.56 -1.09 | -0.43 -0.25 -0.14 | 0.00 0.00 | -0.01 0.09", "Sc1 | -0.96 -0.56 1.09 | -0.08 -0.04 0.08 | 0.02 0.00 | 1.81 1.79", "C2 | 0.84 0.48 0.31 | -0.18 -0.10 0.04 | 0.05 0.00 | -1.66 -1.97", "C3 | 1.90 -0.47 -1.79 | -0.05 -0.05 -0.02 | 0.01 0.00 | -1.98 -2.11", "C4 | 0.54 1.88 -1.79 | -0.07 -0.02 -0.02 | 0.01 0.00 | -1.98 -2.11", "C5 | -2.79 0.35 0.61 | -0.02 0.02 -0.01 | 0.00 0.00 | -2.75 -2.78", "C6 | -1.09 -2.60 0.61 | 0.01 -0.03 -0.01 | 0.00 0.00 | -2.75 -2.78", "C7 | -1.09 -0.63 3.27 | 0.00 0.00 0.07 | 0.00 0.00 | -2.76 -2.78", "C8 | -1.31 -0.75 -1.88 | 0.40 0.23 0.14 | 0.55 0.00 | -2.25 -2.13", "Si1 | -1.11 -2.49 -1.22 | 0.07 0.08 0.01 | 0.05 0.00 | 2.88 2.83", "C9 | 3.60 0.28 0.67 | -0.03 -0.01 0.00 | 0.01 0.00 | -2.85 -2.87"]}, "curves_in_HSE06": {"columns": "x | Q in u½Å | the cell's energy in eV above its own minimum, of C_Si–Sc_Si(0) | of C_Si–Sc_Si(-1). Brackets mark a point that the curve leaves out, as one charge's electrons are changing their state there or before it, and a dash one that wasn't obtained.", "points": ["-0.89 | -2.79 | 2.592 | 3.828", "-0.66 | -2.05 | 1.399 | 2.547", "-0.44 | -1.36 | 0.608 | 1.649", "-0.24 | -0.76 | 0.182 | 1.096", "0.00 | 0.00 | 0.000 | 0.676", "0.20 | 0.62 | 0.103 | 0.490", "0.40 | 1.25 | 0.335 | 0.368", "0.60 | 1.87 | 0.533 | 0.243", "0.80 | 2.49 | 0.599 | 0.094", "1.00 | 3.11 | 0.645 | 0.000", "1.28 | 3.98 | 1.273 | 0.511", "1.42 | 4.43 | 2.432 | 1.657", "1.49 | 4.65 | 3.426 | 2.666"]}, "host_crystal": {"primitive_cell_Å": ["3.0779 0.0000 0.0000", "-1.5390 2.6655 0.0000", "0.0000 0.0000 10.0772"], "supercell_matrix": [[0, 4, 0], [2, -1, -1], [-5, -2, 0]], "nearest_image_Å": 12.3, "means_over_directions_in_r²SCAN": {"optical_permittivity": 6.64, "static_permittivity": 10.0, "mean_longitudinal_optical_phonon_meV": 121}, "masses_of_one_band_and_valley_in_HSE06": {"electron": {"density_of_states": 0.35, "harmonic_mean": 0.34}, "hole": {"density_of_states": 1.6, "harmonic_mean": 0.68}}}, "notes_on_the_results": {"notes_with_values_in_HSE06_unless_they_name_another_method": ["This C_Si–Sc_Si(-1) lies 0.04 eV above the lowest that was found at that charge, which lies on the quasi-cubic site of Si and the quasi-cubic site of Si. The level between the two charges' lowest states, which needs a change of site, is at 1.13 eV from the valence band's edge.", "In HSE06, DD-r²SCAN and HISS the bound on the electron's barrier holds only on this straight line. Two parabolas with the mean relaxation energy would cross at under half that height, so a bent path may be far lower.", "In HSE06 and r²SCAN the carrier moves to other atoms on the way to the valence band, and the curves follow it. Its first orbital might give a lower barrier.", "In DD-r²SCAN and HISS the level stops moving along the line before it reaches the valence band. An excited state, which an extended curve may follow, or other motions could still take it there, so this doesn't show that holes are captured slowly.", "In DD-r²SCAN and HISS the carrier moves to other atoms on the way to the valence band, and the curves follow it. Its first orbital might still reach the band."]}, "run_times": ["HSE06 relaxation and search for lower electronic states in our DFT code, 3 runs (160 atoms): 23 to 28 s each on one H100.", "HSE06 in our DFT code: both charges' relaxations, the points of both curves, and the searches for lower electronic states (160 atoms): 212 s on one H100.", "HSE06 relaxation of the perfect supercell, and band edges in the primitive cell, in our DFT code (160 atoms): 12 s on one H200.", "HSE06 electron–phonon couplings with the band edges in our DFT code (160 atoms): 108 s on one H100.", "DD-r²SCAN in our DFT code: both charges' relaxations, the points of both curves, and the searches for lower electronic states (160 atoms): 219 s on one H100.", "DD-r²SCAN relaxation of the perfect supercell, and band edges in the primitive cell, in our DFT code (160 atoms): 15 s on one H100.", "HISS in our DFT code: both charges' relaxations, the points of both curves, and the searches for lower electronic states (160 atoms): 215 s on one H100.", "HISS relaxation of the perfect supercell, and band edges in the primitive cell, in our DFT code (160 atoms): 33 s on one H200.", "r²SCAN in our DFT code: both charges' relaxations, the points of both curves, and the searches for lower electronic states (160 atoms): 823 s on 32 vCPUs (Intel Xeon 6975P-C).", "r²SCAN relaxation of the perfect supercell, and band edges in the primitive cell, in our DFT code (160 atoms): 17 s on 32 vCPUs (AMD EPYC)."]}